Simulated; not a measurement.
{"series": "Ions by the loss of H from fluorobenzenes, in the gas", "what_changes": "the number of fluorines", "about": "These values are gathered from the members' own records, and the series may have further members that aren't given here. A pair of members is compared in the methods that have both. The methods disagree on it if two put it in opposite orders, each by more than any stated margin, and it's otherwise too close to tell if one is within that margin. Signs are counted likewise. A percentage is null where the mean size is within the margin. Agreement between methods doesn't show that they're right.", "quantities": [{"quantity": "the threshold at 0 K of dissociative attachment, with the electron on what is lost, in eV", "methods_and_checks": ["A threshold is the least energy that an electron has to bring for the parts at rest, with no barrier or resonance calculated, and a negative one means that the step gives out energy. Single points in PySCF, in a triple-zeta basis with diffuse functions (quadruple zeta for CCSD(T)), on ωB97X-D3(BJ) structures, with a shared spin–orbit shift and, unless the value is vertical, zero-point energy. A member may never have been made. Each ion has the lowest form that any start reached. Other isomers weren't searched for, and may lie lower. Thresholds of attachment aren't checked against measurements."], "members": [{"member": "e⁻ + C6H6 → Ph + H⁻", "ωB97M-V": 4.07, "PBE0-D3(BJ)": 4.07, "r²SCAN-D4": 3.88, "B2GP-PLYP-D3(BJ)": 4.27, "CCSD(T)": 4.08}, {"member": "e⁻ + C6H5F → C6H4F (SMILES Fc1[c]cccc1) + H⁻", "ωB97M-V": 4.18, "PBE0-D3(BJ)": 4.18, "r²SCAN-D4": 4.0, "B2GP-PLYP-D3(BJ)": 4.39, "CCSD(T)": 4.19}, {"member": "e⁻ + 1,4-C6H4F2 → C6H3F2 (SMILES Fc1[c]cc(F)cc1) + H⁻", "ωB97M-V": 4.19, "PBE0-D3(BJ)": 4.19, "r²SCAN-D4": 4.01, "B2GP-PLYP-D3(BJ)": 4.4, "CCSD(T)": 4.21}, {"member": "e⁻ + 1,3,5-C6H3F3 → C6H2F3 (SMILES Fc1[c]c(F)cc(F)c1) + H⁻", "ωB97M-V": 4.35, "PBE0-D3(BJ)": 4.35, "r²SCAN-D4": 4.17, "B2GP-PLYP-D3(BJ)": 4.55, "CCSD(T)": 4.35}, {"member": "e⁻ + 1,2,4,5-C6H2F4 → C6HF4 (SMILES Fc1[c]c(F)c(F)cc1F) + H⁻", "ωB97M-V": 4.32, "PBE0-D3(BJ)": 4.31, "r²SCAN-D4": 4.13, "B2GP-PLYP-D3(BJ)": 4.53, "CCSD(T)": 4.33}, {"member": "e⁻ + C6HF5 → C6F5 + H⁻", "ωB97M-V": 4.34, "PBE0-D3(BJ)": 4.34, "r²SCAN-D4": 4.16, "B2GP-PLYP-D3(BJ)": 4.56}], "agreement": {"margin": 0.05, "all methods": {"on_each_member's_sign": {"agree": 6, "disagree": 0}, "on_each_pair's_order": {"agree": 11, "disagree": 0, "too_close_to_tell": 4}}, "PBE0-D3(BJ) against ωB97M-V": {"on_each_member's_sign": {"agree": 6, "disagree": 0}, "on_each_pair's_order": {"agree": 11, "disagree": 0, "too_close_to_tell": 4}, "mean_difference": -0.00167, "mean_absolute_difference_as_percent_of_the_mean_size": 0.0, "mean_absolute_difference_in_changes_between_members_as_percent_of_their_mean_size": 2.5}, "r²SCAN-D4 against ωB97M-V": {"on_each_member's_sign": {"agree": 6, "disagree": 0}, "on_each_pair's_order": {"agree": 11, "disagree": 0, "too_close_to_tell": 4}, "mean_difference": -0.183, "mean_absolute_difference_as_percent_of_the_mean_size": 4.3, "mean_absolute_difference_in_changes_between_members_as_percent_of_their_mean_size": 4.0}, "B2GP-PLYP-D3(BJ) against ωB97M-V": {"on_each_member's_sign": {"agree": 6, "disagree": 0}, "on_each_pair's_order": {"agree": 11, "disagree": 0, "too_close_to_tell": 4}, "mean_difference": 0.208, "mean_absolute_difference_as_percent_of_the_mean_size": 4.9, "mean_absolute_difference_in_changes_between_members_as_percent_of_their_mean_size": 6.5}, "CCSD(T) against ωB97M-V": {"on_each_member's_sign": {"agree": 5, "disagree": 0}, "on_each_pair's_order": {"agree": 8, "disagree": 0, "too_close_to_tell": 2}, "mean_difference": 0.01, "mean_absolute_difference_as_percent_of_the_mean_size": 0.2, "mean_absolute_difference_in_changes_between_members_as_percent_of_their_mean_size": 5.7}}}, {"quantity": "the threshold at 0 K of dissociative ionisation, in eV", "methods_and_checks": ["A threshold is the least energy that an electron has to bring for the parts at rest, with no barrier or resonance calculated, and a negative one means that the step gives out energy. Single points in PySCF, in a triple-zeta basis with diffuse functions (quadruple zeta for CCSD(T)), on ωB97X-D3(BJ) structures, with a shared spin–orbit shift and, unless the value is vertical, zero-point energy. A member may never have been made. Each ion has the lowest form that any start reached. Other isomers weren't searched for, and may lie lower. The check that follows covers only the members that are marked as within it. On 16 measured thresholds of dissociative ionisation (of halomethanes, three hydrides and three carbonyls), ωB97M-V is off by a mean of 0.25 eV (2.1%), which passes the limit of 3% that was set beforehand, as do its trends."], "members": [{"member": "e⁻ + C6H6 → Ph⁺ + H + 2 e⁻", "note": "It's within the check.", "ωB97M-V": 12.91, "PBE0-D3(BJ)": 12.9, "r²SCAN-D4": 12.8, "B2GP-PLYP-D3(BJ)": 12.94, "CCSD(T)": 13.03}, {"member": "e⁻ + C6H5F → C6H4F⁺ (from the SMILES Fc1[c]cccc1) + H + 2 e⁻", "note": "It's within the check.", "ωB97M-V": 13.8, "PBE0-D3(BJ)": 13.76, "r²SCAN-D4": 13.67, "B2GP-PLYP-D3(BJ)": 13.83, "CCSD(T)": 13.92}, {"member": "e⁻ + 1,4-C6H4F2 → C6H3F2⁺ (from the SMILES Fc1[c]cc(F)cc1) + H + 2 e⁻", "note": "It's within the check.", "ωB97M-V": 14.04, "PBE0-D3(BJ)": 13.83, "r²SCAN-D4": 13.67, "B2GP-PLYP-D3(BJ)": 14.06, "CCSD(T)": 14.2}, {"member": "e⁻ + 1,3,5-C6H3F3 → C6H2F3⁺ (from the SMILES Fc1[c]c(F)cc(F)c1) + H + 2 e⁻", "note": "It's within the check.", "ωB97M-V": 14.54, "PBE0-D3(BJ)": 14.31, "r²SCAN-D4": 14.16, "B2GP-PLYP-D3(BJ)": 14.57, "CCSD(T)": 14.68}, {"member": "e⁻ + 1,2,4,5-C6H2F4 → C6HF4⁺ (from the SMILES Fc1[c]c(F)c(F)cc1F) + H + 2 e⁻", "note": "It's within the check. The triplet of C6HF4⁺ (from the SMILES Fc1[c]c(F)c(F)cc1F) lies too close to its singlet to be sure of its spin. In ωB97M-V, C6HF4⁺ (from the SMILES Fc1[c]c(F)c(F)cc1F) is a mixture of spins (⟨S²⟩ is 1.04, against 0.00 for a pure singlet), and no energy is corrected for that.", "ωB97M-V": 14.43, "PBE0-D3(BJ)": 14.15, "r²SCAN-D4": 13.93, "B2GP-PLYP-D3(BJ)": 14.46, "CCSD(T)": 14.6}, {"member": "e⁻ + C6HF5 → C6F5⁺ + H + 2 e⁻", "note": "It's within the check. The triplet of C6F5⁺ lies too close to its singlet to be sure of its spin. In ωB97M-V, C6F5⁺ is a mixture of spins (⟨S²⟩ is 1.03, against 0.00 for a pure singlet), and no energy is corrected for that.", "ωB97M-V": 14.74, "PBE0-D3(BJ)": 14.44, "r²SCAN-D4": 14.2, "B2GP-PLYP-D3(BJ)": 14.76}], "agreement": {"margin": 0.05, "all methods": {"on_each_member's_sign": {"agree": 6, "disagree": 0}, "on_each_pair's_order": {"agree": 13, "disagree": 0, "too_close_to_tell": 2}}, "PBE0-D3(BJ) against ωB97M-V": {"on_each_member's_sign": {"agree": 6, "disagree": 0}, "on_each_pair's_order": {"agree": 15, "disagree": 0}, "mean_difference": -0.178, "mean_absolute_difference_as_percent_of_the_mean_size": 1.3, "mean_absolute_difference_in_changes_between_members_as_percent_of_their_mean_size": 18.6}, "r²SCAN-D4 against ωB97M-V": {"on_each_member's_sign": {"agree": 6, "disagree": 0}, "on_each_pair's_order": {"agree": 13, "disagree": 0, "too_close_to_tell": 2}, "mean_difference": -0.338, "mean_absolute_difference_as_percent_of_the_mean_size": 2.4, "mean_absolute_difference_in_changes_between_members_as_percent_of_their_mean_size": 27.8}, "B2GP-PLYP-D3(BJ) against ωB97M-V": {"on_each_member's_sign": {"agree": 6, "disagree": 0}, "on_each_pair's_order": {"agree": 15, "disagree": 0}, "mean_difference": 0.0267, "mean_absolute_difference_as_percent_of_the_mean_size": 0.2, "mean_absolute_difference_in_changes_between_members_as_percent_of_their_mean_size": 0.7}, "CCSD(T) against ωB97M-V": {"on_each_member's_sign": {"agree": 5, "disagree": 0}, "on_each_pair's_order": {"agree": 10, "disagree": 0}, "mean_difference": 0.142, "mean_absolute_difference_as_percent_of_the_mean_size": 1.0, "mean_absolute_difference_in_changes_between_members_as_percent_of_their_mean_size": 3.6}}}, {"quantity": "the threshold at 0 K of dissociative attachment, with the electron on what remains, in eV", "methods_and_checks": ["A threshold is the least energy that an electron has to bring for the parts at rest, with no barrier or resonance calculated, and a negative one means that the step gives out energy. Single points in PySCF, in a triple-zeta basis with diffuse functions (quadruple zeta for CCSD(T)), on ωB97X-D3(BJ) structures, with a shared spin–orbit shift and, unless the value is vertical, zero-point energy. A member may never have been made. Each ion has the lowest form that any start reached. Other isomers weren't searched for, and may lie lower. Thresholds of attachment aren't checked against measurements."], "members": [{"member": "e⁻ + C6H6 → Ph⁻ + H", "ωB97M-V": 3.71, "PBE0-D3(BJ)": 3.74, "r²SCAN-D4": 3.71, "B2GP-PLYP-D3(BJ)": 3.71, "CCSD(T)": 3.68}, {"member": "e⁻ + C6H5F → C6H4F⁻ (from the SMILES Fc1[c]cccc1) + H", "ωB97M-V": 3.17, "PBE0-D3(BJ)": 3.21, "r²SCAN-D4": 3.16, "B2GP-PLYP-D3(BJ)": 3.17, "CCSD(T)": 3.16}, {"member": "e⁻ + 1,4-C6H4F2 → C6H3F2⁻ (from the SMILES Fc1[c]cc(F)cc1) + H", "ωB97M-V": 2.9, "PBE0-D3(BJ)": 2.96, "r²SCAN-D4": 2.91, "B2GP-PLYP-D3(BJ)": 2.91, "CCSD(T)": 2.9}, {"member": "e⁻ + 1,3,5-C6H3F3 → C6H2F3⁻ (from the SMILES Fc1[c]c(F)cc(F)c1) + H", "ωB97M-V": 2.44, "PBE0-D3(BJ)": 2.5, "r²SCAN-D4": 2.44, "B2GP-PLYP-D3(BJ)": 2.43, "CCSD(T)": 2.43}, {"member": "e⁻ + 1,2,4,5-C6H2F4 → C6HF4⁻ (from the SMILES Fc1[c]c(F)c(F)cc1F) + H", "ωB97M-V": 2.06, "PBE0-D3(BJ)": 2.1, "r²SCAN-D4": 2.03, "B2GP-PLYP-D3(BJ)": 2.05, "CCSD(T)": 2.05}, {"member": "e⁻ + C6HF5 → C6F5⁻ + H", "ωB97M-V": 1.88, "PBE0-D3(BJ)": 1.92, "r²SCAN-D4": 1.85, "B2GP-PLYP-D3(BJ)": 1.86}], "agreement": {"margin": 0.05, "all methods": {"on_each_member's_sign": {"agree": 6, "disagree": 0}, "on_each_pair's_order": {"agree": 15, "disagree": 0}}, "PBE0-D3(BJ) against ωB97M-V": {"on_each_member's_sign": {"agree": 6, "disagree": 0}, "on_each_pair's_order": {"agree": 15, "disagree": 0}, "mean_difference": 0.045, "mean_absolute_difference_as_percent_of_the_mean_size": 1.7, "mean_absolute_difference_in_changes_between_members_as_percent_of_their_mean_size": 1.6}, "r²SCAN-D4 against ωB97M-V": {"on_each_member's_sign": {"agree": 6, "disagree": 0}, "on_each_pair's_order": {"agree": 15, "disagree": 0}, "mean_difference": -0.01, "mean_absolute_difference_as_percent_of_the_mean_size": 0.5, "mean_absolute_difference_in_changes_between_members_as_percent_of_their_mean_size": 2.3}, "B2GP-PLYP-D3(BJ) against ωB97M-V": {"on_each_member's_sign": {"agree": 6, "disagree": 0}, "on_each_pair's_order": {"agree": 15, "disagree": 0}, "mean_difference": -0.005, "mean_absolute_difference_as_percent_of_the_mean_size": 0.3, "mean_absolute_difference_in_changes_between_members_as_percent_of_their_mean_size": 1.5}, "CCSD(T) against ωB97M-V": {"on_each_member's_sign": {"agree": 5, "disagree": 0}, "on_each_pair's_order": {"agree": 10, "disagree": 0}, "mean_difference": -0.012, "mean_absolute_difference_as_percent_of_the_mean_size": 0.4, "mean_absolute_difference_in_changes_between_members_as_percent_of_their_mean_size": 1.5}}}]}